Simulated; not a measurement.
{"material": "amorphous SiO₂/largely crystalline HfO₂ with an oxide layer of Ge, at 10.9×10¹⁴ cations/cm²", "family": "thinner and thicker dipole layers between amorphous silica and largely crystalline hafnia", "design": {"dopant": "Ge", "codopant": null, "share": 50, "cations": 12}, "added_cations_1e14_per_cm2": {"Ge": 10.88}, "method": "Learned potentials made this structure. NEP89 quenched the two films, and PET-MAD relaxed them, and then, with every mass set to 25 u, melted the middle of the stack at 5000 K, held it at 3200 K for 4.5 ps, cooled it to 1400 K in 9 ps and then to 100 K, and relaxed it. r²SCAN at 500 eV (PAW, Γ point, dipole correction) then relaxed it for up to 12 steps, towards 0.12 eV/Å. Atoms tagged 0 stayed where the potentials put them, and those tagged 2 moved as one body. The undoped stacks' and crystalline oxides' values were calculated beforehand in the DFT code, with the same PAW files. A threshold shift is the vacuum step of a blank, which is the same stack with a layer of HfO₂, less this stack's. The blank's layer has as many cations as this one. What HSE06 adds to the blank is taken from a blank with eight. No cell was tested for whether bonds still join the silica to the hafnia.", "check_against_measurements": "At this dose the method failed its check. With La, Al and Y, mean shifts from the blank were 0.37 V off, where predicting no shift gives 0.29, though the three came out in the measured order. From the stack with no layer, which wasn't the check's zero, they were 0.20 V off. The measured values were interpolated or scaled from other doses, and the other elements and quantities are unchecked at this one. No measured shift was compared for Ge.", "limits": "There is no silicon channel, gate metal or fixed charge, and the layer was put at the interface by hand. The potentials have no explicit long-range electrostatics. PET-MAD's energies favour large dipoles more than r²SCAN's do, so it probably exaggerates differences between layers. The slab's free faces can set its gap. The melt's height is fixed by an assumed volume for each oxide, which the added thickness mostly repeats.", "note": "This is one small glass. Its step scatters from glass to glass by 0.6 to 1.2 V, depending on the layer, so only the mean of many is a prediction. A state's shares are as the DFT code divides it among the atoms, and another division would give other shares.", "zero_of_the_shifts": "The blank only adds HfO₂ to HfO₂, which should shift nothing, yet its vacuum step lies 0.41 ± 0.05 V from that of the stack with no layer, for an unknown cause. So the zero of these shifts is unsure by about that much, and those from the blank were mostly more negative than the measured ones. This layer's mean shift is negative from the blank and positive from the stack with no layer, so the calculation doesn't show which way it moves a threshold.", "threshold_shift_of_all_cells_V": {"mean": -0.323, "standard_error": 0.074, "cells": 127, "mean_from_the_stack_with_no_layer": 0.088}, "r2SCAN": {"vacuum_step_hafnia_less_silica_eV": -1.65, "slab_gap_eV": 3.898, "highest_filled_state_shares": {"Si": 0.0, "O": 0.95, "Hf": 0.04, "Ge": 0.01}, "lowest_empty_state_shares": {"Si": 0.01, "O": 0.57, "Hf": 0.19, "Ge": 0.23}, "threshold_shift_V": -0.465, "largest_force_left_eV_per_angstrom": 0.055, "dopants": {"Ge": {"effective_coordination_number": 4.14, "oxygen_bond_angstrom": 1.766, "share_of_its_oxygens_on_Si": 0.24, "share_of_its_oxygens_on_Hf": 0.46}}, "Si_O_Si_bridges": 43, "oxygens_on_one_Si": 10, "O_O_bonds": 0}, "structure_from_the_learned_potentials": {"cell_angstrom": [10.5, 10.5, 30.0], "elements": "Si O Si O Si O Si Si O O O Si O Si O O O Si O O O O Si O Si O O O O Si O O O O O O Si Si Si Si Si O O O O O Si O O O O O O O O O Si O O O Si Si O O O Si O Si O O Si Si O O Hf Hf O O Hf O Hf O O O O Hf Hf O Hf O Hf O O Hf O O O O O Hf O Hf O O O O Hf O O O O Hf O O Hf O O Hf Hf O O Hf O Hf Hf O Hf O O O Hf O O O Hf O O O O O O Hf Hf O Ge Ge O O O O Ge O O Ge O Ge O O O Ge O Ge O O Ge O O Ge O O Ge O O O Ge Ge O O O O", "tags": "010100001111110111111101100110010010111010000111100000100001010011010010121221122121122112221112211121211111221211112211122212121221221222121222111111111111111111111111111111111111", "positions_angstrom": [[3.743, 9.258, 7.105], [5.868, 2.807, 10.676], [0.996, 9.025, 6.264], [3.923, 0.954, 10.076], [5.669, 6.847, 7.271], [3.729, 0.395, 7.318], [1.188, 6.043, 5.944], [9.689, 3.949, 5.713], [8.806, 9.372, 12.501], [3.794, 10.244, 12.246], [7.594, 4.835, 16.539], [8.727, 1.359, 9.179], [10.183, 7.195, 11.599], [0.813, 6.306, 10.865], [6.398, 7.084, 8.696], [7.966, 6.739, 12.722], [1.216, 3.58, 12.779], [7.103, 5.478, 12.133], [0.3, 5.036, 9.925], [9.158, 0.28, 10.324], [5.593, 5.729, 12.68], [1.515, 7.301, 9.827], [3.985, 4.706, 6.066], [7.46, 1.262, 12.035], [2.589, 2.87, 12.262], [5.349, 4.508, 5.14], [6.988, 3.467, 6.973], [8.484, 2.723, 10.088], [1.977, 1.433, 11.814], [10.188, 5.199, 8.378], [9.614, 4.097, 7.34], [9.894, 1.315, 12.793], [8.946, 6.193, 8.663], [3.477, 3.138, 6.304], [1.794, 5.966, 12.122], [4.702, 2.614, 8.386], [4.196, 2.656, 15.054], [8.759, 7.88, 11.854], [4.46, 2.479, 9.996], [4.295, 1.884, 7.001], [7.34, 2.714, 11.29], [2.595, 9.152, 5.956], [4.532, 5.652, 7.316], [8.241, 4.316, 5.007], [0.747, 9.041, 7.874], [3.386, 3.375, 10.904], [2.024, 6.78, 13.522], [8.047, 8.014, 10.401], [0.834, 6.75, 14.625], [8.18, 1.117, 5.969], [0.695, 7.567, 5.597], [9.844, 1.242, 7.978], [0.072, 10.287, 5.775], [0.232, 5.026, 5.126], [1.793, 9.855, 10.283], [2.716, 5.594, 5.54], [6.854, 4.629, 5.822], [5.634, 1.477, 6.189], [7.288, 1.22, 8.38], [7.546, 3.924, 12.37], [9.772, 1.103, 6.327], [8.852, 0.412, 11.942], [5.046, 8.304, 6.768], [3.22, 8.6, 8.498], [7.198, 5.53, 10.52], [7.688, 6.7, 9.529], [6.85, 6.189, 6.332], [1.749, 8.714, 9.135], [0.929, 5.877, 7.555], [10.278, 2.436, 5.529], [2.838, 0.297, 11.071], [7.044, 1.832, 6.884], [2.149, 8.345, 13.11], [3.022, 2.902, 22.98], [5.447, 1.126, 19.294], [1.773, 6.393, 24.566], [5.876, 4.648, 24.99], [6.277, 9.751, 19.504], [2.658, 9.902, 20.98], [0.627, 4.644, 24.993], [1.774, 2.896, 24.566], [4.274, 0.529, 20.987], [8.272, 2.895, 22.98], [6.829, 7.303, 17.626], [9.242, 2.774, 19.912], [9.685, 8.144, 23.462], [7.024, 2.896, 24.567], [5.102, 9.023, 16.691], [2.698, 3.023, 20.858], [0.629, 8.144, 24.987], [4.436, 8.148, 23.462], [5.551, 9.897, 23.177], [4.191, 4.86, 21.395], [1.23, 2.555, 16.918], [0.655, 8.29, 17.442], [0.629, 1.146, 24.989], [8.27, 6.399, 22.98], [4.966, 8.543, 13.783], [5.813, 3.734, 18.314], [5.429, 7.992, 19.708], [3.07, 4.649, 24.938], [8.019, 6.336, 20.814], [0.299, 6.392, 23.177], [6.904, 4.18, 20.961], [4.139, 8.158, 21.249], [3.524, 7.403, 18.917], [7.974, 9.821, 20.862], [9.437, 8.235, 21.309], [0.301, 2.896, 23.176], [3.02, 9.895, 22.979], [8.796, 7.495, 19.133], [9.686, 4.644, 23.463], [8.585, 5.148, 19.0], [10.491, 1.147, 17.655], [0.119, 1.121, 19.765], [1.603, 8.084, 21.063], [8.321, 1.149, 24.938], [1.772, 9.894, 24.564], [0.19, 8.267, 19.48], [1.696, 1.289, 21.179], [6.967, 1.302, 20.901], [9.686, 1.146, 23.462], [5.878, 1.146, 24.992], [7.022, 6.397, 24.565], [10.463, 4.493, 19.634], [3.071, 8.146, 24.937], [2.608, 6.359, 20.801], [3.07, 1.148, 24.932], [6.075, 6.093, 19.8], [8.318, 4.647, 24.935], [4.436, 4.647, 23.463], [1.33, 2.886, 19.153], [8.321, 8.147, 24.938], [8.27, 9.898, 22.981], [8.507, 0.518, 17.208], [5.55, 2.896, 23.178], [3.021, 6.396, 22.98], [5.879, 8.149, 24.989], [4.731, 5.85, 16.8], [0.297, 9.895, 23.176], [9.454, 6.435, 16.416], [4.438, 1.146, 23.461], [7.024, 9.896, 24.567], [5.55, 6.398, 23.175], [3.333, 6.02, 17.815], [4.22, 0.004, 16.361], [6.44, 6.918, 15.06], [0.871, 6.309, 19.417], [9.482, 3.996, 14.343], [4.573, 2.791, 20.15], [7.93, 2.743, 21.111], [8.437, 2.079, 15.983], [1.903, 5.791, 16.874], [6.601, 8.287, 16.161], [3.427, 4.899, 19.171], [0.641, 6.949, 16.358], [7.872, 9.462, 16.104], [4.941, 1.209, 15.311], [0.74, 2.04, 15.118], [8.351, 6.387, 17.765], [9.468, 0.846, 21.43], [5.847, 4.488, 16.756], [6.892, 8.036, 21.166], [2.922, 9.976, 15.259], [5.308, 4.446, 19.945], [3.946, 0.606, 17.973], [5.416, 3.736, 15.253], [5.08, 6.802, 13.946], [9.146, 10.147, 19.185], [6.967, 1.266, 18.048], [0.002, 2.69, 13.688], [3.102, 2.879, 16.234], [1.317, 9.995, 19.462], [9.468, 4.923, 21.363], [8.925, 3.73, 15.988], [3.426, 9.368, 13.675], [10.279, 3.944, 17.165], [3.623, 2.778, 13.534], [3.422, 6.278, 14.224], [1.534, 4.606, 21.142]]}, "structure_after_r2SCAN": {"cell_angstrom": [10.5, 10.5, 30.0], "elements": "Si O Si O Si O Si Si O O O Si O Si O O O Si O O O O Si O Si O O O O Si O O O O O O Si Si Si Si Si O O O O O Si O O O O O O O O O Si O O O Si Si O O O Si O Si O O Si Si O O Hf Hf O O Hf O Hf O O O O Hf Hf O Hf O Hf O O Hf O O O O O Hf O Hf O O O O Hf O O O O Hf O O Hf O O Hf Hf O O Hf O Hf Hf O Hf O O O Hf O O O Hf O O O O O O Hf Hf O Ge Ge O O O O Ge O O Ge O Ge O O O Ge O Ge O O Ge O O Ge O O Ge O O O Ge Ge O O O O", "tags": "010100001111110111111101100110010010111010000111100000100001010011010010121221122121122112221112211121211111221211112211122212121221221222121222111111111111111111111111111111111111", "positions_angstrom": [[3.743, 9.258, 7.105], [6.004, 2.592, 10.659], [0.996, 9.025, 6.264], [4.072, 0.759, 10.109], [5.669, 6.847, 7.271], [3.729, 0.395, 7.318], [1.188, 6.043, 5.944], [9.689, 3.949, 5.713], [8.858, 9.172, 12.505], [3.791, 9.757, 12.172], [7.772, 3.843, 16.536], [8.732, 1.243, 9.166], [10.18, 6.963, 11.631], [0.81, 6.148, 10.819], [6.398, 7.084, 8.696], [7.916, 6.548, 12.7], [1.525, 3.238, 13.024], [7.15, 5.26, 12.036], [0.284, 4.91, 9.873], [9.064, 0.046, 10.222], [5.586, 5.346, 12.442], [1.472, 7.222, 9.82], [3.985, 4.706, 6.066], [7.579, 1.087, 12.101], [2.831, 2.545, 12.334], [5.349, 4.508, 5.14], [6.988, 3.467, 6.973], [8.604, 2.551, 10.144], [2.14, 1.175, 11.839], [10.188, 5.199, 8.378], [9.614, 4.097, 7.34], [10.115, 1.012, 12.519], [8.946, 6.193, 8.663], [3.477, 3.138, 6.304], [1.795, 5.574, 11.961], [4.702, 2.614, 8.386], [4.458, 1.74, 14.95], [8.764, 7.68, 11.878], [4.574, 2.308, 10.002], [4.295, 1.884, 7.001], [7.458, 2.52, 11.327], [2.595, 9.152, 5.956], [4.532, 5.652, 7.316], [8.241, 4.316, 5.007], [0.747, 9.041, 7.874], [3.534, 3.158, 10.982], [2.052, 6.222, 13.432], [8.033, 7.885, 10.452], [0.887, 6.038, 14.529], [8.18, 1.117, 5.969], [0.695, 7.567, 5.597], [9.844, 1.242, 7.978], [0.072, 10.287, 5.775], [0.232, 5.026, 5.126], [1.79, 9.761, 10.262], [2.716, 5.594, 5.54], [6.854, 4.629, 5.822], [5.634, 1.477, 6.189], [7.288, 1.22, 8.38], [7.694, 3.764, 12.343], [9.772, 1.103, 6.327], [8.91, 0.172, 11.86], [5.046, 8.304, 6.768], [3.22, 8.6, 8.498], [7.258, 5.368, 10.431], [7.671, 6.626, 9.519], [6.85, 6.189, 6.332], [1.735, 8.631, 9.117], [0.929, 5.877, 7.555], [10.278, 2.436, 5.529], [2.951, 0.05, 11.047], [7.044, 1.832, 6.884], [2.151, 7.803, 13.084], [3.232, 1.663, 22.856], [5.668, -0.064, 19.181], [1.983, 5.155, 24.442], [6.086, 3.41, 24.866], [6.49, 8.55, 19.38], [2.85, 8.673, 20.872], [0.836, 3.406, 24.868], [1.984, 1.657, 24.442], [4.497, -0.775, 20.799], [8.481, 1.657, 22.856], [6.967, 6.26, 17.542], [9.445, 1.572, 19.754], [9.895, 6.905, 23.338], [7.233, 1.658, 24.442], [5.256, 8.109, 16.577], [2.899, 1.832, 20.719], [0.839, 6.906, 24.862], [4.646, 6.909, 23.338], [5.76, 8.659, 23.052], [4.402, 3.658, 21.264], [1.487, 1.445, 16.812], [0.828, 7.215, 17.382], [0.838, -0.092, 24.865], [8.48, 5.16, 22.855], [4.999, 7.974, 13.665], [6.012, 2.564, 18.224], [5.642, 6.795, 19.617], [3.279, 3.411, 24.814], [8.215, 5.118, 20.712], [0.509, 5.154, 23.052], [7.126, 2.964, 20.854], [4.335, 6.898, 21.153], [3.713, 6.244, 18.82], [8.189, 8.609, 20.715], [9.648, 7.032, 21.201], [0.511, 1.658, 23.052], [3.23, 8.657, 22.854], [8.946, 6.39, 19.049], [9.896, 3.406, 23.339], [8.796, 4.038, 18.91], [10.776, -0.003, 17.496], [0.357, -0.069, 19.627], [1.798, 6.863, 20.972], [8.53, -0.089, 24.814], [1.982, 8.656, 24.439], [0.389, 7.065, 19.391], [1.926, 0.084, 21.053], [7.189, 0.096, 20.78], [9.896, -0.092, 23.338], [6.088, -0.092, 24.867], [7.232, 5.158, 24.441], [10.666, 3.309, 19.491], [3.28, 6.908, 24.812], [2.818, 5.153, 20.688], [3.28, -0.091, 24.807], [6.282, 4.889, 19.68], [8.527, 3.409, 24.81], [4.646, 3.409, 23.339], [1.556, 1.698, 19.04], [8.531, 6.908, 24.814], [8.48, 8.659, 22.857], [8.764, -0.563, 17.084], [5.76, 1.658, 23.054], [3.231, 5.158, 22.855], [6.089, 6.91, 24.865], [4.894, 4.739, 16.72], [0.507, 8.657, 23.052], [9.655, 5.321, 16.376], [4.648, -0.092, 23.336], [7.234, 8.658, 24.443], [5.759, 5.16, 23.051], [3.47, 4.878, 17.705], [4.404, -0.897, 16.23], [6.406, 6.078, 14.944], [1.073, 5.122, 19.277], [9.626, 3.226, 14.408], [4.796, 1.576, 20.083], [8.169, 1.53, 20.989], [8.665, 1.098, 15.97], [2.095, 4.756, 16.655], [6.746, 7.318, 16.13], [3.572, 3.72, 19.036], [0.801, 5.922, 16.264], [8.102, 8.381, 16.01], [5.092, 0.219, 15.048], [0.943, 1.238, 14.97], [8.497, 5.305, 17.683], [9.685, -0.35, 21.299], [6.04, 3.423, 16.722], [7.096, 6.833, 21.065], [2.982, 9.226, 15.235], [5.539, 3.231, 19.858], [4.126, -0.319, 17.841], [5.767, 2.672, 15.205], [5.074, 6.24, 13.826], [9.351, 9.015, 19.036], [7.177, 0.061, 17.922], [0.284, 2.145, 13.643], [3.363, 1.894, 16.141], [1.51, 8.784, 19.366], [9.663, 3.68, 21.243], [9.144, 2.748, 16.016], [3.462, 8.812, 13.573], [10.524, 2.835, 17.19], [3.929, 2.169, 13.478], [3.444, 5.673, 14.101], [1.738, 3.403, 21.03]]}, "run_times": ["melt and quench of 2 cells with the learned potential PET-MAD, 64 runs (180 atoms): 3,212 to 9,440 s each on 4 vCPUs (AMD EPYC, Intel Xeon).", "r²SCAN relaxation, 128 runs (180 atoms): 86 to 940 s each on 16 vCPUs (AMD EPYC, Intel Xeon).", "HSE06 single point, 4 runs (180 atoms): 495 to 1,134 s each on 16 vCPUs (AMD EPYC)."]}